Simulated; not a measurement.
{"material": "amorphous La₅₆Al₄₄ oxynitride with 30% N", "nominal_atomic_percent": {"Al": 19.09, "La": 24.3, "N": 16.98, "O": 39.62}, "how_its_cells_were_made": "The learned potential PET-MAD-S 1.6 cooled 6 melts of about 99 atoms (starting temperature 3500 to 4100 K) at 78 to 90 K/ps, with its pressure corrected to DFT's, to 45% of their starting temperature, and then to 300 K in a few ps. VASP, in r²SCAN+rVV10 without spin, then relaxed each glass's atoms and volume at 0 K. Springs kept the hot anions from pairing. So fast a quench leaves more disorder than a real glass has, and the composition may really crystallise or unmix.", "cell": "Number 2 of 6. One cell's values scatter about the glass's.", "atoms_in_the_cell": {"Al": 19, "La": 24, "N": 17, "O": 39}, "structure": {"method": "A learned potential's quench, last relaxed in r²SCAN+rVV10 by our DFT code.", "cubic_cell_side_angstrom": 11.408, "positions_angstrom": {"Al": [[0.58, 1.36, 8.82], [10.53, 1.17, 6.24], [7.51, 7.71, 0.06], [2.49, 11.17, 10.53], [4.74, 1.39, 5.14], [4.65, 4.24, 9.72], [6.17, 2.24, 9.18], [0.22, 3.7, 2.8], [0.21, 5.97, 0.73], [3.63, 1.26, 8.09], [2.26, 6.29, 2.95], [3.61, 4.13, 3.6], [6.03, 9.0, 1.72], [9.46, 8.12, 2.62], [8.02, 6.29, 5.12], [5.39, 7.06, 3.95], [9.35, 8.44, 5.84], [10.75, 3.84, 10.78], [7.71, 4.64, 10.31]], "La": [[9.21, 3.55, 7.66], [1.77, 2.27, 5.23], [9.87, 7.03, 8.94], [3.36, 7.11, 10.76], [7.76, 2.66, 4.21], [1.51, 4.64, 8.6], [5.67, 10.22, 10.15], [7.25, 0.21, 7.0], [9.43, 10.62, 9.82], [8.81, 5.32, 2.13], [5.51, 4.22, 6.72], [4.68, 9.83, 5.67], [2.26, 3.08, 0.65], [3.86, 11.34, 2.29], [11.31, 5.5, 5.28], [7.7, 10.48, 3.52], [0.89, 9.55, 4.57], [5.52, 4.85, 1.28], [7.54, 1.51, 0.59], [10.85, 0.48, 2.28], [6.51, 7.38, 8.15], [3.03, 6.83, 6.29], [0.65, 8.97, 0.85], [1.26, 9.33, 8.34]], "N": [[11.16, 4.21, 1.13], [6.34, 0.65, 4.66], [1.74, 6.87, 1.21], [7.87, 8.59, 9.84], [7.02, 0.63, 9.62], [4.27, 3.16, 5.04], [9.46, 7.26, 4.31], [5.3, 8.88, 3.44], [0.53, 2.87, 9.82], [4.4, 2.8, 8.62], [3.51, 4.79, 11.01], [4.08, 5.93, 3.28], [1.72, 4.53, 3.45], [7.86, 8.46, 1.77], [5.97, 10.83, 1.17], [6.24, 3.55, 10.5], [7.65, 5.9, 0.19]], "O": [[2.02, 4.82, 6.39], [11.02, 8.82, 9.99], [5.81, 9.55, 7.69], [8.26, 7.28, 6.64], [8.87, 1.58, 5.96], [10.18, 4.02, 3.76], [10.86, 8.57, 6.79], [2.16, 7.19, 8.6], [11.21, 2.82, 6.35], [10.39, 9.6, 2.86], [9.62, 0.32, 0.27], [5.58, 7.99, 0.25], [6.89, 6.1, 3.75], [6.97, 2.64, 7.62], [1.54, 7.22, 4.35], [10.42, 7.11, 1.45], [5.3, 7.08, 5.81], [2.6, 9.44, 10.88], [4.71, 0.71, 6.8], [1.93, 1.42, 7.62], [3.65, 11.32, 9.23], [2.52, 9.17, 6.3], [0.9, 11.33, 9.83], [9.09, 3.51, 10.35], [4.08, 3.15, 2.16], [8.48, 9.95, 5.69], [10.81, 5.37, 7.56], [7.32, 3.48, 2.02], [4.76, 5.66, 8.55], [2.8, 0.83, 0.43], [8.69, 1.06, 2.8], [11.26, 5.64, 10.39], [8.0, 4.64, 5.78], [1.65, 10.27, 2.48], [7.98, 5.42, 8.73], [0.07, 0.32, 5.05], [3.37, 0.39, 4.54], [10.53, 0.68, 7.97], [0.91, 2.08, 2.8]]}}, "density": {"method": "The volume that VASP's r²SCAN+rVV10 gave after the learned potential's quench.", "known_error": "It was 4% from the measured density (root mean square) in 45 oxide glasses and dense films.", "g_per_cm3": 5.27}, "thermal_conductivity": {"method": "Calculated by the harmonic theory of Allen and Feldman, in r²SCAN+rVV10 without spin, by our plane-wave PAW DFT code. That relaxed the cell's atoms again at its volume, to 0.003 eV/Å, and found its force constants by perturbation theory, at 500 eV and Γ. They were interpolated to 4×4×4 wavevectors, with the long-ranged forces of the Born charges. A mode's diffusivity sums its couplings to the others by the heat flux, and we gave that sum's delta function a Gaussian's standard deviation of 1.1 meV, which is four spacings of the lower half of the modes. The modes have Bose–Einstein statistics, and the structure is frozen at every temperature. Anharmonicity, the long free paths of sound waves, any electrons' heat and a film's interfaces are left out.", "known_error": "It usually reads low, and it failed its check on films. For about 55 bulk oxide glasses at room temperature, it gave a median 0.8 of the measured value, and 0.65 to 1.1 for eight in ten. About a quarter of those were measured as diffusivities, which we multiplied by our own heat capacities. For 19 oxide and nitride films the median was 0.8 too, but that range was 0.5 to 1.6, and it predicted the changes between one laboratory's films no better than assuming none. In–Zn and In–Ga–Zn oxides read 0.45 to 0.75, and no oxide of Hf or Zr could be checked. Other temperatures are nearly unchecked, and the cold values can be much lower still, as Si₃N₄'s was at 100 K.", "at_300_k_w_per_m_k": 0.773, "along_x_y_and_z_at_300_k_w_per_m_k": [0.737, 0.745, 0.836], "by_temperature_w_per_m_k": {"100 K": 0.398, "150 K": 0.546, "200 K": 0.65, "250 K": 0.722, "300 K": 0.773, "400 K": 0.834, "500 K": 0.868, "600 K": 0.888}}, "dielectric_response": {"method": "Perturbation theory in r²SCAN+rVV10 by our DFT code, on a shifted 2×2×2 mesh, with the ions' part from the harmonic modes at Γ. One soft mode can dominate that part in a cell.", "known_error": "These weren't themselves checked against measurements. In 356 oxide cells both constants were a median 2% above those of a method in VASP, whose static constant erred by about 25% against measured oxides. That one was 1.6 to 1.8 times too high for five of nine films with much La or Zr, and only 0.4 to 0.6 of the four highest measured constants, those of Nb₂O₅, SrTa₂O₆, LaLuO₃ and a bismuth borate.", "electronic_dielectric_constant": 4.41, "static_dielectric_constant": 23.2, "mean_born_charges_e": {"Al": 2.48, "La": 4.03, "N": -2.77, "O": -2.48}}, "run_times": ["r²SCAN+rVV10 relaxation, perturbation theory with a field and Allen–Feldman sums in our DFT code (99 atoms): 539 s on 16 vCPUs (AMD EPYC)."]}